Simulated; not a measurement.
{"formula": "RhGa2Al", "space_group": "Cmcm", "property": "electric field gradients and quadrupole couplings", "method": {"name": "r²SCAN", "program": "dft", "known_error": "In our tests on 74 crystals, 83 quadrupole couplings of various elements lay typically 10% from the measured ones, and within 25% four times in five, though small ones can be far off."}, "notes": ["The gradients are for atoms at rest. Vzz is the tensor's principal value of largest size. A coupling is the size of eQVzz/h, for the isotope's tabulated quadrupole moment Q (Stone, IAEA, INDC(NDS)-0833, 2021)."], "caution": "Some of these results are doubtful; see the notes after them.", "structure": {"cell": {"a": 3.128, "b": 9.219, "c": 8.386}, "sites": [["Rh", "4c", 0, 0.2371, 0.25], ["Ga", "8f", 0, 0.3655, 0.5345], ["Al", "4c", 0, 0.9572, 0.25]], "relaxed_in": "r²SCAN", "starting_structure": "a calculated one from the Alexandria database"}, "values": {"sites": {"Rh": {"Vzz_1e21_V_per_m2": 4.87, "asymmetry": 0.03}, "Ga": {"Vzz_1e21_V_per_m2": -5.3, "asymmetry": 0.81, "isotope": "69Ga", "quadrupole_coupling_size_MHz": 21.9, "highest_NQR_line_MHz": 12.1}, "Al": {"Vzz_1e21_V_per_m2": -4.23, "asymmetry": 0.59, "Vzz_axis": "along b (towards a neighbouring Rh)", "isotope": "27Al", "quadrupole_coupling_size_MHz": 15.0, "highest_NQR_line_MHz": 4.25}}}, "ground_state": {"method": "r²SCAN", "program": "dft", "energy_above_hull_meV_per_atom": 69, "magnetic_order": "none"}, "notes_on_the_results": {"notes": ["By Löwdin's projections, Al's p orbital along the axis of Vzz holds 0.76 electrons, and the two across it 0.54 each on average. These counts move charge from anions to cations, so they compare only between sites with like neighbours, and to about 0.03 electron. In our tests such counts followed large changes of a gradient, but not always those of about 10%.", "At Rh and Ga, a coarser mesh of k-points may change the gradient by up to a quarter, or by 0.04 × 10²¹ V/m² where it is small.", "Where the asymmetry is near 1, Vzz's sign and axis say little."]}, "run_times": {"this_property": ["r²SCAN single point with electric field gradients, 2 runs (8 atoms): 9 s (1,500 k-points) and 20 s (3,402 k-points) on 16 vCPUs (AMD EPYC).", "r²SCAN single point (8 atoms, 800 k-points): 27 s on 4 vCPUs (AMD EPYC).", "Together these used 9.5 vCPU-minutes."]}}